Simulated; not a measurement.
{"material": "amorphous SiO₂/largely crystalline HfO₂ with an oxide layer of 75% Ti and 25% Ga", "family": "dipole layers between amorphous silica and largely crystalline hafnia", "design": {"dopant": "Ga", "codopant": "Ti", "share": 75}, "added_cations_1e14_per_cm2": {"Ga": 1.81, "Ti": 5.44}, "method": "Learned potentials made this structure. NEP89 quenched the two films, and PET-MAD relaxed them, and then, with every mass set to 25 u, melted the middle of the stack at 5000 K, held it at 3200 K for 4.5 ps, cooled it to 1400 K in 9 ps and then to 100 K, and relaxed it. r²SCAN at 500 eV (PAW, Γ point, dipole correction) then relaxed it for up to 12 steps, towards 0.12 eV/Å. Atoms tagged 0 stayed where the potentials put them, and those tagged 2 moved as one body. The undoped stacks' and crystalline oxides' values were calculated beforehand in the DFT code, with the same PAW files. A threshold shift is the vacuum step of a blank, which is the same stack with a layer of HfO₂, less this stack's.", "check_against_measurements": "This method missed its check: for six elements, differences between mean shifts were 0.32 V off, where 0.25 was allowed and predicting no change gives 0.44. That supports a large change's direction, and not its size. The other quantities are unchecked. No measured shift was compared for Ga. Measured with Ti alone, in other stacks: about +0.25 V for 1 nm of its oxide (Maeng et al., Applied Physics Letters 96, 082905, 2010).", "limits": "There is no silicon channel, gate metal or fixed charge, and the layer was put at the interface by hand. The potentials have no explicit long-range electrostatics. PET-MAD's energies favour large dipoles more than r²SCAN's do, so it probably exaggerates differences between layers. The slab's free faces can set its gap. The melt's height is fixed by an assumed volume for each oxide, which the added thickness mostly repeats.", "note": "This is one small glass. Its step scatters from glass to glass by 0.6 to 1.2 V, depending on the layer, so only the mean of many is a prediction. A state's shares are as the DFT code divides it among the atoms, and another division would give other shares.", "zero_of_the_shifts": "The blank only adds HfO₂ to HfO₂, which should shift nothing, yet its vacuum step lies 0.26 ± 0.05 V from that of the stack with no layer, for an unknown cause. So the zero of these shifts is unsure by about that much, and those from the blank were mostly more negative than the measured ones.", "threshold_shift_of_all_cells_V": {"mean": 0.003, "standard_error": 0.065, "cells": 126, "mean_from_the_stack_with_no_layer": 0.259}, "r2SCAN": {"vacuum_step_hafnia_less_silica_eV": -0.932, "slab_gap_eV": 2.959, "highest_filled_state_shares": {"O": 0.95, "Si": 0.0, "Hf": 0.05, "Ti": 0.0, "Ga": 0.0}, "lowest_empty_state_shares": {"O": 0.22, "Si": 0.01, "Hf": 0.03, "Ti": 0.74, "Ga": 0.0}, "threshold_shift_V": -0.691, "largest_force_left_eV_per_angstrom": 0.221, "dopants": {"Ga": {"effective_coordination_number": 4.56, "oxygen_bond_angstrom": 1.913, "share_of_its_oxygens_on_Si": 0.11, "share_of_its_oxygens_on_Hf": 0.78}, "Ti": {"effective_coordination_number": 4.19, "oxygen_bond_angstrom": 1.855, "share_of_its_oxygens_on_Si": 0.36, "share_of_its_oxygens_on_Hf": 0.59}}, "Si_O_Si_bridges": 42, "oxygens_on_one_Si": 12, "O_O_bonds": 0}, "structure_from_the_learned_potentials": {"cell_angstrom": [10.5, 10.5, 29.0], "elements": "O Si O Si O O O Si Si Si Si O O O O O O O Si O O O O O O O O Si Si O O O Si Si Si Si O O O O O Si O Si Si O O Si O O O Si Si Si O O Si O O O O O O O O O O Si Si O O Si O O O O Hf O Hf O Hf O O O O O O O Hf O O O O Hf O Hf Hf Hf Hf Hf O O O O O O O O Hf Hf O O O O O O O O Hf Hf O O Hf O Hf O O Hf O Hf O Hf O O Hf O Hf O Hf Hf O Hf O O Ti Ti O O O O Ti O Ga O O O O O Ga Ti O O O O Ti O Ti", "tags": "11100011011101111000110011011101001011001111000111100000000100000100000112211211111112122112122122112222121111211122211212222222211211212212112211111111111111111111111", "positions_angstrom": [[7.25, 3.9, 19.137], [3.612, 2.381, 12.171], [6.977, 2.398, 10.191], [8.991, 2.382, 6.456], [5.299, 9.043, 7.356], [9.316, 6.219, 5.37], [6.345, 5.142, 14.221], [7.598, 9.836, 12.601], [4.609, 7.704, 7.939], [0.306, 4.345, 10.29], [6.711, 2.065, 11.765], [1.346, 0.426, 10.373], [9.418, 9.768, 7.718], [8.638, 2.165, 15.407], [6.955, 5.637, 9.812], [9.063, 5.538, 13.849], [4.325, 5.086, 9.715], [3.86, 3.095, 8.244], [1.38, 1.75, 6.815], [6.755, 5.609, 5.363], [7.936, 2.643, 12.685], [4.903, 7.571, 9.529], [10.026, 8.776, 5.37], [5.055, 3.831, 6.104], [5.406, 6.344, 11.787], [9.036, 0.768, 9.83], [8.08, 2.36, 7.81], [10.424, 5.737, 12.945], [7.81, 5.593, 14.838], [8.91, 9.312, 11.832], [10.437, 7.407, 7.568], [6.702, 0.425, 11.804], [5.292, 5.45, 6.037], [2.692, 6.386, 6.388], [2.671, 1.012, 9.548], [8.342, 5.941, 8.996], [10.425, 2.815, 9.996], [9.705, 5.379, 9.669], [0.071, 2.704, 6.729], [8.96, 0.892, 5.752], [1.828, 4.486, 9.756], [10.424, 1.296, 10.545], [0.168, 4.549, 11.887], [10.298, 8.544, 11.564], [9.948, 10.167, 6.22], [8.339, 5.241, 7.555], [8.464, 3.611, 5.537], [7.704, 1.426, 9.097], [10.377, 1.293, 12.173], [2.107, 1.312, 19.29], [2.87, 9.932, 14.842], [4.161, 2.634, 6.722], [5.199, 0.071, 7.871], [8.218, 5.172, 5.936], [0.951, 0.298, 6.217], [2.693, 2.35, 6.05], [10.4, 7.28, 5.937], [2.547, 5.174, 7.481], [3.906, 0.121, 8.849], [10.45, 8.564, 9.94], [8.208, 7.57, 8.837], [5.4, 6.366, 7.404], [3.919, 6.022, 5.353], [6.625, 0.3, 8.578], [1.715, 1.569, 8.379], [3.292, 2.106, 10.586], [4.995, 1.237, 6.744], [9.597, 8.398, 8.568], [3.162, 4.442, 8.808], [3.12, 7.67, 7.282], [1.366, 6.71, 5.536], [5.447, 6.153, 10.181], [3.197, 0.945, 12.862], [1.75, 9.521, 23.642], [1.751, 6.023, 23.647], [1.279, 5.904, 13.826], [1.101, 5.154, 18.134], [1.748, 2.52, 23.643], [4.272, 0.715, 15.656], [1.63, 5.652, 16.281], [2.555, 7.06, 15.119], [0.299, 5.938, 20.019], [5.969, 7.517, 17.848], [5.313, 6.043, 19.922], [8.206, 0.175, 13.859], [4.155, 4.273, 21.633], [8.148, 6.237, 19.849], [9.405, 4.279, 21.632], [2.901, 7.772, 23.218], [7.347, 7.172, 15.079], [10.41, 9.479, 19.886], [9.408, 7.771, 21.634], [9.46, 1.776, 17.834], [2.897, 0.771, 23.215], [6.676, 0.774, 21.83], [9.662, 7.526, 19.498], [0.315, 9.521, 22.113], [5.566, 6.023, 22.118], [4.617, 7.908, 19.345], [7.201, 8.471, 16.566], [9.402, 0.778, 21.63], [1.43, 4.273, 21.828], [9.441, 9.525, 23.581], [9.439, 2.526, 23.583], [9.564, 4.598, 18.13], [9.443, 6.023, 23.589], [4.988, 2.341, 19.87], [0.862, 10.297, 17.412], [0.209, 0.904, 19.201], [7.325, 5.651, 18.165], [6.68, 4.274, 21.827], [0.828, 7.324, 18.161], [0.891, 3.392, 16.774], [6.648, 8.582, 12.953], [4.151, 0.772, 21.633], [7.002, 6.022, 23.646], [4.192, 9.524, 23.591], [2.936, 9.053, 19.203], [4.659, 4.214, 19.34], [8.147, 0.773, 23.215], [0.401, 0.589, 14.584], [4.192, 6.02, 23.586], [8.151, 7.772, 23.217], [1.435, 7.772, 21.827], [2.898, 4.27, 23.217], [6.999, 2.525, 23.644], [6.682, 7.771, 21.829], [5.562, 2.524, 22.117], [7.001, 9.522, 23.644], [3.91, 0.649, 19.491], [8.576, 7.49, 17.698], [5.563, 9.522, 22.118], [2.832, 4.605, 18.874], [5.409, 9.568, 19.939], [0.312, 2.523, 22.114], [5.406, 4.591, 17.414], [8.149, 4.273, 23.216], [1.426, 0.772, 21.826], [5.126, 3.962, 15.542], [0.314, 6.024, 22.117], [4.18, 0.519, 17.532], [1.945, 3.972, 14.877], [4.157, 7.778, 21.636], [4.189, 2.522, 23.585], [9.588, 3.157, 16.746], [1.891, 8.673, 17.702], [10.109, 7.037, 12.062], [3.259, 7.815, 16.902], [6.043, 9.996, 15.783], [0.85, 8.383, 15.633], [10.419, 9.9, 15.895], [8.621, 9.938, 16.383], [8.963, 3.988, 19.851], [5.246, 2.604, 12.267], [10.362, 2.699, 20.046], [8.003, 4.809, 16.234], [3.675, 5.216, 15.007], [0.087, 3.314, 14.263], [7.372, 0.818, 15.402], [1.797, 10.451, 13.462], [2.791, 3.468, 13.008], [1.07, 9.109, 12.44], [5.89, 2.028, 15.327], [4.232, 7.585, 14.068], [9.455, 2.06, 13.62], [3.456, 2.659, 15.58], [5.748, 7.056, 13.392]]}, "structure_after_r2SCAN": {"cell_angstrom": [10.5, 10.5, 29.0], "elements": "O Si O Si O O O Si Si Si Si O O O O O O O Si O O O O O O O O Si Si O O O Si Si Si Si O O O O O Si O Si Si O O Si O O O Si Si Si O O Si O O O O O O O O O O Si Si O O Si O O O O Hf O Hf O Hf O O O O O O O Hf O O O O Hf O Hf Hf Hf Hf Hf O O O O O O O O Hf Hf O O O O O O O O Hf Hf O O Hf O Hf O O Hf O Hf O Hf O O Hf O Hf O Hf Hf O Hf O O Ti Ti O O O O Ti O Ga O O O O O Ga Ti O O O O Ti O Ti", "tags": "11100011011101111000110011011101001011001111000111100000000100000100000112211211111112122112122122112222121111211122211212222222211211212212112211111111111111111111111", "positions_angstrom": [[7.065, 3.18, 18.899], [3.571, 2.131, 12.153], [6.969, 2.348, 10.23], [8.991, 2.382, 6.456], [5.299, 9.043, 7.356], [9.316, 6.219, 5.37], [6.311, 4.896, 13.906], [7.506, 9.649, 12.526], [4.609, 7.704, 7.939], [0.294, 4.279, 10.3], [6.665, 1.916, 11.773], [1.315, 0.347, 10.328], [9.418, 9.768, 7.718], [8.57, 1.776, 15.44], [6.955, 5.655, 9.825], [9.107, 5.2, 13.987], [4.33, 5.094, 9.672], [3.86, 3.095, 8.244], [1.38, 1.75, 6.815], [6.755, 5.609, 5.363], [7.887, 2.44, 12.739], [4.908, 7.582, 9.525], [10.026, 8.776, 5.37], [5.055, 3.831, 6.104], [5.278, 6.28, 11.756], [9.011, 0.721, 9.827], [8.08, 2.36, 7.81], [10.397, 5.557, 13.013], [7.681, 5.29, 14.712], [8.782, 9.091, 11.726], [10.437, 7.407, 7.568], [6.655, 0.28, 11.738], [5.292, 5.45, 6.037], [2.692, 6.386, 6.388], [2.643, 0.958, 9.534], [8.342, 5.941, 8.996], [10.431, 2.738, 10.021], [9.685, 5.324, 9.688], [0.071, 2.704, 6.729], [8.96, 0.892, 5.752], [1.817, 4.457, 9.76], [10.407, 1.214, 10.548], [0.13, 4.411, 11.908], [10.199, 8.345, 11.567], [9.948, 10.167, 6.22], [8.339, 5.241, 7.555], [8.464, 3.611, 5.537], [7.7, 1.418, 9.098], [10.326, 1.122, 12.175], [2.064, 0.728, 19.387], [2.866, 9.661, 14.76], [4.161, 2.634, 6.722], [5.199, 0.071, 7.871], [8.218, 5.172, 5.936], [0.951, 0.298, 6.217], [2.693, 2.35, 6.05], [10.4, 7.28, 5.937], [2.547, 5.174, 7.481], [3.906, 0.121, 8.849], [10.44, 8.43, 9.956], [8.208, 7.57, 8.837], [5.4, 6.366, 7.404], [3.919, 6.022, 5.353], [6.625, 0.3, 8.578], [1.715, 1.569, 8.379], [3.273, 2.041, 10.558], [4.995, 1.237, 6.744], [9.597, 8.398, 8.568], [3.162, 4.442, 8.808], [3.12, 7.67, 7.282], [1.366, 6.71, 5.536], [5.437, 6.153, 10.16], [3.169, 0.641, 12.697], [1.57, 8.669, 23.526], [1.571, 5.172, 23.53], [1.28, 5.69, 13.829], [1.092, 4.419, 18.085], [1.568, 1.669, 23.526], [4.308, 0.31, 15.621], [1.59, 5.075, 16.248], [2.583, 6.544, 15.191], [0.158, 5.052, 19.898], [5.841, 6.876, 17.689], [5.292, 5.286, 19.748], [8.176, -0.052, 13.784], [3.975, 3.422, 21.516], [8.169, 5.255, 19.676], [9.225, 3.427, 21.515], [2.721, 6.92, 23.101], [7.294, 6.89, 14.922], [10.323, 8.662, 19.782], [9.228, 6.919, 21.517], [9.869, 0.738, 17.422], [2.718, -0.08, 23.098], [6.496, -0.078, 21.713], [9.562, 6.731, 19.413], [0.135, 8.67, 21.996], [5.386, 5.171, 22.0], [4.398, 7.105, 19.132], [7.171, 7.972, 16.567], [9.222, -0.074, 21.514], [1.25, 3.422, 21.712], [9.261, 8.674, 23.464], [9.259, 1.674, 23.466], [9.617, 3.644, 17.818], [9.263, 5.171, 23.472], [4.937, 1.534, 19.827], [1.106, 9.645, 17.523], [0.226, 0.133, 19.196], [6.983, 5.052, 18.107], [6.5, 3.423, 21.71], [0.677, 6.548, 18.131], [1.289, 2.684, 16.781], [6.508, 8.473, 12.957], [3.971, -0.079, 21.516], [6.822, 5.171, 23.529], [4.012, 8.672, 23.474], [2.763, 8.391, 19.264], [4.611, 3.401, 19.256], [7.967, -0.078, 23.098], [0.37, 0.203, 14.618], [4.012, 5.169, 23.469], [7.971, 6.92, 23.1], [1.255, 6.921, 21.71], [2.718, 3.419, 23.1], [6.819, 1.673, 23.527], [6.502, 6.92, 21.712], [5.382, 1.672, 22.0], [6.821, 8.67, 23.527], [3.805, -0.125, 19.416], [8.391, 6.882, 17.742], [5.383, 8.67, 22.001], [2.814, 4.014, 18.893], [5.249, 8.716, 19.794], [0.132, 1.672, 21.997], [5.189, 3.919, 17.34], [7.969, 3.422, 23.1], [1.246, -0.079, 21.709], [5.275, 3.565, 15.402], [0.134, 5.172, 22.0], [4.059, 0.048, 17.465], [2.036, 3.49, 14.927], [3.977, 6.927, 21.519], [4.009, 1.671, 23.468], [9.996, 2.324, 16.576], [1.759, 7.927, 17.778], [9.975, 6.874, 12.181], [3.255, 7.072, 17.141], [6.104, 9.608, 15.914], [0.987, 7.948, 15.757], [10.536, 9.524, 16.012], [8.731, 9.243, 16.219], [8.789, 3.327, 19.657], [5.197, 2.408, 12.307], [10.073, 1.884, 19.872], [7.407, 4.504, 16.097], [3.721, 4.784, 14.993], [0.055, 2.861, 14.526], [7.378, 0.385, 15.406], [1.782, 10.199, 13.427], [2.678, 3.146, 12.992], [0.975, 8.919, 12.405], [5.937, 1.594, 15.222], [4.249, 7.263, 14.24], [9.35, 1.735, 13.646], [3.581, 2.219, 15.428], [5.717, 6.863, 13.379]]}, "run_times": ["melt and quench of 2 cells with the learned potential PET-MAD, 64 runs (167 atoms): 2,525 to 5,817 s each on 4 vCPUs (AMD EPYC, Intel Xeon).", "r²SCAN relaxation, 128 runs (167 atoms): 104 to 1,191 s each on 16 vCPUs (AMD EPYC, Intel Xeon).", "HSE06 single point, 4 runs (167 atoms): 773 to 1,158 s each on 16 vCPUs (Intel Xeon)."]}